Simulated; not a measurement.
{"material": "amorphous Si₅Te₇₇Se₁₈", "family": "selector and phase-change alloys", "design": {"base": "Te", "second": "Si", "second_percent": 5, "third": "Se", "third_percent": 18, "fourth": null, "fourth_percent": 0}, "nominal_atomic_percent": {"Se": 18.0, "Si": 5.0, "Te": 77.0}, "method": "A learned potential (a NEP) made 4 melts of about 100 atoms at 1400 K. The DFT code then cooled them on r²SCAN+rVV10's own forces, from 1200 to 300 K at 14 K/ps under 0.3 GPa, at Γ, with large-core PAW datasets, a cutoff of 300 eV, a smearing of 0.15 eV, steps of 7 fs and a loose convergence of the electrons. It then relaxed the atoms and the volume at 0 K, with its usual datasets. The load was chosen to bring six trial glasses near their measured densities when a learned potential cooled them. So fast a quench leaves more disorder than a real glass has, and the composition may really crystallise or unmix. The DFT code calculated the cells in r²SCAN+rVV10 at Γ, without spin. A cell counts as relaxed if no force is over 0.15 eV/Å. A learned potential proposes how the ions follow a strain or a field, and directions in which it slides are pinned. That can leave one cell's modulus a fifth too high. The moduli are Voigt's averages, an upper bound. Neighbours are counted within 0.4 Å of the sum of their covalent radii but not across four-membered rings, and their means are over the atoms. The mean bond length averages each kind of bond's median. The formation energy is from the elements' crystals, in the same build and at the same cutoff but on their own k-meshes, with no correction. The electrons' responses are plain r²SCAN's. ε∞ and the Born charges are by perturbation theory, on a shifted 2×2×2 mesh. The spectrum is the DFT code's, of independent electrons on a 2×2×2 mesh, with the empty bands raised by HSE06's shift. Tauc's line is fitted where α is 100,000 to 400,000 per cm. The index is at 1550 nm, from that spectrum alone. The index leaves out the defects' absorption, below the Tauc gap or under 0.25 eV in r²SCAN. From that cut up to the foot of the range of Tauc's fit, or to 0.2 eV above the cut if that is higher, ε₂ is capped by a curve of Tauc's form, (1 − cut/E)², which is scaled to meet the spectrum there, so that ε₂ falls to zero with no step. That shape is a choice. The index's standard error holds the cut and the cap still. A nearly gapless cell's index can be a fifth from the others'. In plain r²SCAN the mean gap of the cells is 0.59 eV at Γ, but 0.40 eV on the spectrum's mesh, so a gap at Γ can overstate a cell's band gap.", "check_against_measurements": "None of these values has been checked against measurements.", "density_g_per_cm3": {"mean": 5.306, "standard_error": 0.036, "cells": 4}, "youngs_modulus_gpa": null, "refractive_index": {"mean": 4.159, "standard_error": 0.086, "cells": 4}, "static_dielectric_constant": {"mean": 28.446, "standard_error": 1.312, "cells": 3}, "tauc_gap_ev": {"mean": 0.764, "standard_error": 0.07, "cells": 4}, "mean_coordination": {"mean": 2.24, "standard_error": 0.008, "cells": 4}, "mean_bond_length_angstrom": {"mean": 2.699, "standard_error": 0.005, "cells": 4}, "formation_energy_ev_per_atom": {"mean": 0.058, "standard_error": 0.003, "cells": 4}, "reuss_lower_bound_on_youngs_modulus_gpa": null, "neighbours": {"Se": {"Se": {"number": 0.028, "median_distance_angstrom": 2.383}, "Si": {"number": 0.625, "median_distance_angstrom": 2.284}, "Te": {"number": 1.264, "median_distance_angstrom": 2.602}}, "Si": {"Se": {"number": 2.25, "median_distance_angstrom": 2.284}, "Te": {"number": 1.75, "median_distance_angstrom": 2.556}}, "Te": {"Se": {"number": 0.295, "median_distance_angstrom": 2.602}, "Si": {"number": 0.114, "median_distance_angstrom": 2.556}, "Te": {"number": 1.792, "median_distance_angstrom": 2.818}}}, "spectrum": {"note": "Near and below the gap it includes the defect states that so fast a quench leaves. There one cell's transition can dominate, and so coarse a mesh can exaggerate it.", "photon_energy_ev": [0.3, 0.8, 1.3, 1.8, 2.3, 2.8, 3.3, 3.8], "epsilon_2": [0.0, 1.352, 7.624, 14.223, 17.169, 16.687, 14.456, 10.58]}, "each_cells_hse06_gap_between_levels_at_gamma_ev": [0.621, 1.016, 0.792, 0.959], "hse06_shift_of_the_spectrum_ev": 0.34, "each_cells_refractive_index": [4.265, 4.328, 4.079, 3.952], "notes_on_the_results": {"why_null": "Values of youngs_modulus_gpa and reuss_lower_bound_on_youngs_modulus_gpa that aren't known to be sound are left out.", "remarks": ["Cell 1 gave no response to a field. Its gap in r²SCAN is under 0.25 eV, at Γ or on a 2×2×2 mesh, which is too narrow for a response to a field.", "HSE06's highest filled and lowest empty levels at Γ may be a defect's.", "HSE06's shift is how much further apart it puts the six levels on each side of the gap, on average, than r²SCAN does.", "Tauc's line is fitted to the cells' mean r²SCAN spectrum of independent electrons, raised by HSE06's shift, where α is 100,000 to 400,000 cm⁻¹.", "The cells that have a spectrum have a mean density of 5.306 g/cm³.", "These cells' mean spectrum absorbs at the index's wavelength (α is about 10,000 cm⁻¹, before any cap), so that figure is the real part.", "The index depends on the place and the shape of its cut. With a linear ramp from 0.2 eV below the cut to 0.2 eV above it, in place of the cap, it would be 4.208."]}, "run_times": ["melt and quench on a learned NEP in LAMMPS, and an anneal on PET-MAD-S 1.6, of which only 4 hot melts are used here, 6 runs (100 atoms): 931 to 2,088 s each on 4 vCPUs (AMD EPYC).", "r²SCAN+rVV10 dynamics in the DFT code, for one of a quench's four stages, 16 runs (100 atoms): 284 to 394 s each on one H100.", "r²SCAN+rVV10 relaxation, 4 runs (100 atoms): 229 to 335 s each on 8 vCPUs (Intel Xeon).", "r²SCAN optical spectrum and HSE06 levels in the DFT code, 4 runs (100 atoms): 173 to 464 s each on 16 vCPUs (AMD EPYC, Intel Xeon).", "r²SCAN+rVV10 elastic constants in the DFT code, with the ions' moves proposed by the learned potential PET-MAD-S 1.6, 4 runs (100 atoms): 348 to 562 s each on 16 vCPUs (AMD EPYC, Intel Xeon).", "r²SCAN response to a field in the DFT code, 3 runs (100 atoms): 26 to 36 s each on one H100.", "r²SCAN+rVV10 force constants in the DFT code, along moves proposed by the learned potential PET-MAD-S 1.6, 3 runs (100 atoms): 179 to 229 s each on 16 vCPUs (AMD EPYC, Intel Xeon)."]}